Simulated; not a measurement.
{"formula": "Ba3Pd2Ag7", "space_group": "R-3m", "property": "plasma frequency and Fermi velocity", "method": {"name": "r²SCAN", "program": "The DFT code and BoltzTraP2 26.3.1", "known_error": "In our tests on 28 metals, its plasma frequencies missed the measured ones by 13% in the median and were mostly too high, most of all in the magnets Fe and FeSn, at 1.7 and 2.6 times the measured."}, "notes": ["BoltzTraP2 interpolated the bands from 1513 irreducible k-points. The sums over the Fermi surface are at 300 K, without spin–orbit coupling. The plasma frequency is Drude's, unscreened. All electrons are taken to have one mean free path λ, which isn't calculated. Correlations that make electrons heavier are left out."], "values": {"plasma_frequency_eV": 3.48, "rms_fermi_velocity_1e5_m_per_s": 4.6, "resistivity_times_mean_free_path_1e-16_ohm_m2": 20.6, "lowest_plasma_frequency_eV": 3.36, "highest_plasma_frequency_eV": 3.71, "resistivity_times_mean_free_path_along_best_axis_1e-16_ohm_m2": 18.4, "resistivity_times_mean_free_path_along_worst_axis_1e-16_ohm_m2": 21.9}, "structure": {"cell": {"a": 5.811, "c": 28.725}, "sites": [["Ba", "3a", 0, 0, 0], ["Ba", "6c", 0, 0, 0.1402], ["Pd", "6c", 0, 0, 0.3327], ["Ag", "3b", 0, 0, 0.5], ["Ag", "18h", 0.1662, 0.8338, 0.4117]], "relaxed_in": "r²SCAN", "starting_structure": "a calculated one from the Alexandria database"}, "ground_state": {"method": "r²SCAN", "program": "dft", "energy_above_hull_meV_per_atom": 90, "magnetic_order": "none"}, "notes_on_the_results": {"notes": ["The plasma frequency is 3.36 eV in the ab plane and 3.71 along c, with a root mean square of 3.48. On their own k-mesh, these sums have 0.51 states per eV and atom at the Fermi level.", "The resistivity times λ is 21.9 × 10⁻¹⁶ Ω m² in the ab plane and 18.4 along c, with a harmonic mean of 20.6."]}, "run_times": {"this_property": ["r²SCAN single point with band energies (12 atoms, 196 k-points, bands at 35 k-points): 35 s on 4 vCPUs (Intel Xeon).", "r²SCAN single point with band energies, 9 runs (12 atoms, 196 k-points): from 9 s (bands at 98 k-points) to 60 s (bands at 757 k-points) on 16 vCPUs, summing to 4.8 min.", "BoltzTraP2, band interpolation and Boltzmann transport, 5 runs (12 atoms, 6 bands): from 4 s (35 irreducible k-points) to 16 s (1,513 irreducible k-points) on 4 vCPUs (Intel Xeon), summing to 35 s.", "Together these used 82 vCPU-minutes."]}}